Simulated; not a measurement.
{"formula": "Ca5Ga2As6", "space_group": "Pbam", "property": "point defect", "of": {"defect": "Ge on As's site", "site": ["As", "4h", 0.019, 0.407, 0.5]}, "method": {"name": "HSE06 supercell at one k-point, with the atoms held where r²SCAN left them after a search in PBEsol, and corrected for its size", "program": "VASP 6.6.1, with our DFT code for the band gap and the permittivities, and pydefect 0.10.1 for the correction", "known_error": "Only two deep acceptors' levels were checked, which were 0.06 and 0.13 eV deeper than measured; it binds localised holes less deeply than our study in r²SCAN, by up to 2 eV in the widest gaps."}, "notes": ["Only the nearest neighbours are listed, so longer bonds may be left out."], "caution": "Some of these results are doubtful; see the notes after them.", "values": {"host_band_gap_eV": 0.7, "stable_charges": [1, 0, -1], "further_charges_may_be_stable": true, "transition_levels": [{"charges": "+1/0", "above_valence_band_eV": 0.03, "below_conduction_band_eV": 0.67}, {"charges": "0/-1", "above_valence_band_eV": 0.45, "below_conduction_band_eV": 0.25}]}, "structure": {"cell": {"a": 11.38, "b": 13.171, "c": 4.144}, "sites": [["Ca", "2a", 0, 0, 0], ["Ca", "4g", 0.0888, 0.2518, 0], ["Ca", "4g", 0.175, 0.5145, 0], ["Ga", "4h", 0.1723, 0.7121, 0.5], ["As", "4g", 0.1613, 0.8185, 0], ["As", "4h", 0.019, 0.407, 0.5], ["As", "4h", 0.1561, 0.0976, 0.5]], "relaxed_in": "r²SCAN", "starting_structure": "a measured one from the Crystallography Open Database"}, "ground_state": {"method": "r²SCAN", "program": "our DFT code", "energy_above_hull_meV_per_atom": 0, "magnetic_order": "none"}, "notes_on_the_results": {"notes": ["Charges from +1 to −1 were calculated, in a supercell of 78 atoms whose images lie 11.4 Å apart. There, at one mean-value k-point, away from Γ, VASP relaxed ten defect structures with PBEsol, and then, with r²SCAN, the best at each charge that the defect held. A relaxation stops, often at its first step in the second functional, once it is predicted to gain under 4 meV more in the first or 8 meV in the second, and that gain is counted. One that runs out of steps may have up to 50 meV left. The size correction (after Kumagai and Oba) uses a static permittivity of 15.6 to 19.2 by axis, from our DFT code's perturbation theory with r²SCAN. That functional gives this crystal a direct gap of only 0.39 eV, so the permittivity is a rough one, from a coarse k-mesh that avoids the points of high symmetry. Of three sites it is on the one that is lowest at a charge of −1, by 0.34 and 0.81 eV in PBEsol. Its other charges were started only there, and on another site its levels may differ.", "VASP then ran HSE06 on four of the defect's structures and on the perfect cell, with the atoms held. Those are the states that were stable in r²SCAN or might become so, and the hybrid hasn't tested any other charge. The valence-band top is the perfect cell's highest level, moved by r²SCAN's step from its k-point to the true top, and the gap of 0.7 eV is HSE06's by our DFT code.", "As the Fermi level rises through the gap, the defect's charge goes from +1 to 0, then −1. (+1/0) lies 0.03 eV above the valence-band top and 0.67 eV below the conduction-band bottom. (0/−1) lies 0.45 eV above the valence-band top and 0.25 eV below the conduction-band bottom.", "Counting from the valence-band top, the study from r²SCAN's energies, in the same gap, has (0/−1) at 0.46 eV. That study's energy at a charge of 0 isn't plain r²SCAN's, whose self-interaction tends to spread a carrier. The trapped hole's energy is taken from its orbital, as calculated in the same structure without that carrier.", "At a charge of −1, it has 1 As at 2.53 Å, 1 Ga at 2.60 Å and 4 Ca at 2.97 to 3.03 Å, where As had 1 As at 2.49 Å, 1 Ga at 2.68 Å and 4 Ca at 3.02 to 3.07 Å. At a charge of 0, with one unpaired electron and 37% of the atoms' spin on one Ge, it has 1 As at 2.46 Å, 1 Ga at 2.60 Å and 2 Ca at 3.03 Å, where As had 1 As at 2.49 Å, 1 Ga at 2.68 Å and 2 Ca at 3.02 Å. At a charge of +1, it has 1 As at 2.43 Å, 1 Ga at 2.62 Å and 2 Ca at 3.07 Å, where As had 1 As at 2.49 Å, 1 Ga at 2.68 Å and 2 Ca at 3.02 Å.", "With self-interaction taken out, the study in r²SCAN traps a hole 0.46 eV from the valence-band top, at a charge of 0. Methods can differ by half an eV or more on such a carrier, even on one structure.", "Not every starting structure settled in the search for a distortion that traps a hole at a charge of −1, so a lower state at a charge of 0 may have been missed.", "No starting structure put a second hole into the first one's distortion, so a state with two may lie lower than any here, which would deepen its level or add one.", "The level (+1/0) lies so near the valence-band top that the charge +1 may not be stable.", "The remaining notes are on the crystal's structure and ground state.", "In r²SCAN, a gap as narrow as this crystal's is often half the real one, or less."]}, "run_times": {"this_property": ["Our DFT code, r²SCAN single point (26 atoms, 20 k-points): 24 s on 4 vCPUs (AMD EPYC).", "Our DFT code, HSE06 single point with band energies (26 atoms, 24 k-points, bands at 2 k-points): 5.7 min on 32 vCPUs (AMD EPYC).", "Our DFT code, r²SCAN single point with band energies (26 atoms, 32 k-points, bands at 4 k-points): 29 s on 4 vCPUs (AMD EPYC).", "Our DFT code, r²SCAN DFPT permittivity and Born charges with their ground state (26 atoms, 12 k-points): 6.8 min on 16 vCPUs (AMD EPYC).", "Our DFT code, r²SCAN DFPT Γ-point phonons with their ground state (26 atoms, 12 k-points): 34 min on 16 vCPUs (AMD EPYC).", "pydefect, finite-size charge corrections, 19 runs: 2 to 4 s each on 4 vCPUs (AMD EPYC), summing to 47 s.", "Its runs, timed or not, include those on the perfect crystal, and the semilocal search for the defect's structures."]}}